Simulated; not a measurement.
{"formula": "C12H21BrO3", "space_group": "P-1", "property": "orbital make-up of the electronic states", "method": {"name": "r²SCAN+rVV10, with Löwdin's projections of the states", "program": "our DFT code", "known_error": "In our tests on 61 crystals, our DFT code and VASP agreed within 0.05 eV on a centre and 1 point on a share nine times in ten, but another choice of orbitals often changes a share by 10 to 60% of itself, and typically moves a centre by 0.1 eV, or by 0.3 for an early metal's d and 0.7 for a metal's p."}, "notes": ["Our DFT code projects the states on free atoms' orbitals, made orthogonal by Löwdin's method, and our own script averages over energy, so counts and shares are approximate.", "A shell's centre is the mean energy of the middle 80% of its filled states, over all its element's atoms, and its marks are the means around their 10% and 90% points. Its count includes its share of the bonds, so a formally empty shell has one too.", "Energies are from the valence-band top, and states are counted down to −12 eV. A shell may have gaps between its marks, so its centre is a mean and needn't be a level. Weight in a distant band can pull a mark far out, and the centre too.", "The shares of the highest filled and the lowest empty state are means over any states that are degenerate with them. Those within 0.3 eV can differ, since a flatter band nearby can outweigh that state.", "The rest of the states lies in shells that aren't named, such as most elements' outer s, or in no orbital, as between the atoms.", "These states are calculated without spin–orbit coupling, which would split Br 4p.", "The remaining notes are on the crystal's structure and ground state.", "In a crystal of molecules, the gap in r²SCAN+rVV10 was typically 35 to 45% narrower than by G₀W₀ in our tests."], "caution": "Some of these results are doubtful; see the notes after them.", "values": {"filled_shells": {"C 2p": {"electrons_per_atom": 2.9, "centre_eV": -4.16, "lower_mark_eV": -8.0, "upper_mark_eV": -1.5}, "H 1s": {"electrons_per_atom": 0.7, "centre_eV": -4.61, "lower_mark_eV": -10.1, "upper_mark_eV": -1.9}, "O 2p": {"electrons_per_atom": 4.6, "centre_eV": -3.47, "lower_mark_eV": -7.8, "upper_mark_eV": -0.5}, "Br 4p": {"electrons_per_atom": 5.2, "centre_eV": -1.02, "lower_mark_eV": -4.0, "upper_mark_eV": -0.2}}, "shares_within_0.3_eV_of_the_valence_band_top_percent": {"O 2p": 39, "Br 4p": 29, "C 2p": 26, "H 1s": 4, "the rest": 2}, "shares_within_0.3_eV_of_the_conduction_band_bottom_percent": {"C 2p": 47, "Br 4p": 16, "O 2p": 12, "H 1s": 9, "the rest": 15}, "shares_of_the_highest_filled_state_percent": {"O 2p": 48, "C 2p": 30, "Br 4p": 15, "H 1s": 4, "the rest": 2}, "shares_of_the_lowest_empty_state_percent": {"C 2p": 41, "Br 4p": 26, "H 1s": 8, "the rest": 24}}, "structure": {"cell": {"a": 6.4, "b": 7.419, "c": 14.401, "alpha": 95.74, "beta": 98.68, "gamma": 110.94}, "sites": [["C", "2i", 0.0446, 0.4046, 0.3345], ["C", "2i", 0.0545, 0.4401, 0.2322], ["C", "2i", 0.1187, 0.178, 0.9335], ["C", "2i", 0.1329, 0.6613, 0.2265], ["C", "2i", 0.1561, 0.6937, 0.1248], ["C", "2i", 0.1798, 0.6741, 0.8315], ["C", "2i", 0.2687, 0.5245, 0.4028], ["C", "2i", 0.3381, 0.7408, 0.3996], ["C", "2i", 0.348, 0.226, 0.9945], ["C", "2i", 0.3523, 0.7954, 0.3], ["C", "2i", 0.3851, 1.0112, 0.3022], ["C", "2i", 0.4289, 0.2252, 0.7236], ["H", "2i", 0.0017, 0.2483, 0.3356], ["H", "2i", -0.0041, 0.7067, 0.2438], ["H", "2i", 0.0942, 0.5601, 0.6429], ["H", "2i", 0.1439, 0.2325, 0.1783], ["H", "2i", 0.1732, 0.6684, 0.9064], ["H", "2i", 0.2069, 0.5835, 0.09], ["H", "2i", 0.2361, 0.8273, 0.8219], ["H", "2i", 0.2312, 0.036, 0.3114], ["H", "2i", 0.2586, 0.4971, 0.4754], ["H", "2i", 0.2759, 0.8398, 0.1226], ["H", "2i", 0.3057, 0.6163, 0.8129], ["H", "2i", 0.2802, 0.1244, 0.6713], ["H", "2i", 0.3548, 0.2974, 0.0654], ["H", "2i", 0.3821, 0.0933, 0.9985], ["H", "2i", 0.4041, 0.4806, 0.3825], ["H", "2i", 0.4302, 0.0613, 0.2367], ["H", "2i", 0.4064, 0.1851, 0.7935], ["H", "2i", 0.4782, 0.329, 0.9641], ["H", "2i", 0.433, 0.3732, 0.7248], ["H", "2i", 0.4981, 0.8283, 0.449], ["H", "2i", 0.5244, 0.1021, 0.3611], ["O", "2i", 0.003, 0.9813, 0.1128], ["O", "2i", 0.0609, 0.334, 0.9349], ["O", "2i", 0.2196, 0.3724, 0.1999], ["Br", "2i", 0.115, 0.8295, 0.4576]], "relaxed_in": "r²SCAN+rVV10", "starting_structure": "a measured one from the Crystallography Open Database"}, "ground_state": {"method": "r²SCAN+rVV10", "program": "our DFT code", "energy_above_hull_meV_per_atom": 113, "magnetic_order": "none"}, "notes_on_the_results": {"notes": ["What a shell has below the lowest energy that is counted, as in the 2s bands of N, O and F, is left out, so its count can be short. That limit may run through a band here, so the marks and centres of H 1s may depend on it.", "The remaining notes are on the crystal's structure and ground state.", "Its volume ends 6% smaller than in the measured structure from which it began. The calculation leaves out thermal and zero-point expansion."]}, "run_times": {"this_property": ["Our DFT code, r²SCAN+rVV10 single point with density of states (74 atoms, 60 k-points, 320-point k-mesh for the density of states): 4.5 min on 16 vCPUs (Intel Xeon)."]}}